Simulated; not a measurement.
{"formula": "AsP", "space_group": "P2_1/m", "property": "optical response and colour of a metal", "method": {"name": "r²SCAN+rVV10", "program": "dft", "known_error": "In our tests on 21 metals, its reflectance near 633 nm missed the measured one by 4 percentage points in the median, but by 19 to 28 in copper, TiN and AuAl₂, and in an earlier test by 38 in VN."}, "notes": ["The spectrum is that of independent particles, without local fields or spin–orbit coupling. The free electrons' damping isn't calculated, but taken as 0.1 eV. The transitions between bands are smeared by 0.1 eV, and their lifetimes, which would smooth peaks and dips, are left out.", "A reflectance is a flat surface's at normal incidence, and the colour is that of its mirror reflection in daylight. They and ε are means over polarisations. The film is free-standing and has that mean ε, and the sunlight is AM1.5G. The sphere is far smaller than the wavelength, and a value for a range is a mean over photon energy.", "Local fields would change ε most for light polarised perpendicular to its layers."], "caution": "The crystal's structure or ground state is in some doubt; see the notes after the results.", "values": {"unscreened_plasma_energy_of_free_electrons_eV": null, "polarisation_of_plasmon_and_onset": "none, as they are those of the mean ε", "lowest_plasmon_eV": null, "interband_onset_eV": 1.7, "reflectance_percent": {"450 nm": 36, "550 nm": 34, "633 nm": 34, "650 nm": 34}, "permittivity_at_633_nm": {"ε1": 14, "ε2": 2.5}, "interband_ε2": {"0.5 eV": 0.0, "0.75 eV": 0.01, "1 eV": 0.05, "1.25 eV": 0.13, "1.5 eV": 0.33, "2 eV": 2.7, "3 eV": 5.4, "5 eV": 12}, "colour_CIELAB": {"L*": 65, "a*": 0, "b*": -2, "C*": 2}, "sunlight_absorbed_by_an_opaque_piece_percent": 68, "daylight_through_a_10_nm_film_percent": 52, "width_of_hyperbolic_range_eV": 0.0, "absorption_of_a_small_sphere_in_water_um2_per_um3": {"400 to 700 nm": 3.4, "700 to 1350 nm": 0.24}, "mean_interband_ε2_from_800_to_2500_nm": 0.09}, "structure": {"cell": {"a": 4.636, "b": 3.416, "c": 5.945, "beta": 90.6}, "sites": [["As", "2e", 0.1543, 0.25, 0.0879], ["P", "2e", 0.8736, 0.25, 0.4188]], "relaxed_in": "r²SCAN+rVV10", "starting_structure": "a calculated one from the Alexandria database"}, "ground_state": {"method": "r²SCAN+rVV10", "program": "dft", "energy_above_hull_meV_per_atom": 57, "magnetic_order": "none"}, "notes_on_the_results": {"notes": ["In this method it is a semimetal, whose few free carriers depend on how the Fermi level is smeared. Their plasma energy comes out about 0.8 eV (0.9 at 5° from a, 0.8 nearly perpendicular to the ab plane and 0.8 along b), which is too rough to count as a value, and the plasmon gets none either.", "Up to 8 eV, the mean ε₂ of the transitions between bands has a local peak of 26 at 3.9 eV. It first reaches 1 at 1.70 eV.", "At 633 nm, depending on the polarisation, the reflectance runs from 29 to 37%, a contrast of 7 points by the unrounded values.", "The absorption of a small sphere of it in water has no strong, clear peak between 0.5 and 5 eV, but rises to 29 μm² per μm³ by 5 eV. The sphere's plasmon needs ε₁ near −3.5 and a small ε₂.", "From 4.09 eV to 7.30 eV, ε₁ is negative for one polarisation and positive for another. But to count as hyperbolic it has to be larger in size than ε₂ in both, and no such range is 0.05 eV wide. Within that stretch it comes nearest at 5.60 eV, where ε is −6.8 + 9.2i along c and 6.8 + 8.6i along a.", "The remaining notes are on the crystal's structure and ground state.", "The crystal's relaxation moved far from the starting structure.", "Another structure of this formula, one from the Materials Project in space group C2/m, lies 32 meV per atom below the crystal.", "The ground state's bands, in r²SCAN+rVV10, touch or overlap only slightly, and that functional can close a real gap."]}, "run_times": {"this_property": ["r²SCAN+rVV10 single point with independent-particle optics (4 atoms, 630 k-points, 315-point k-mesh for the optics, 47 bands, k·p interpolation between the k-points): 22 s on 4 vCPUs (AMD EPYC)."]}}